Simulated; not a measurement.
{"formula": "Zr3FeZn2", "space_group": "P4/mmm", "property": "electric field gradients and quadrupole couplings", "method": {"name": "r²SCAN", "program": "dft", "known_error": "In our tests on 74 crystals, none a known magnet or with a U, 83 quadrupole couplings lay typically 10% from the measured ones, but small ones can be far off, and in four salts with nearly degenerate d orbitals Fe's Mössbauer splittings were mostly 1.6 to 3 times too large."}, "notes": ["The gradients are those of the magnetic state, whose order, uneven filling of the orbitals or slight distortion can give a site a gradient or an asymmetry that the structure's symmetry forbids.", "The remaining notes are on the crystal's structure and ground state.", "r²SCAN puts the magnetic metals Cr, Fe and Co too low in energy beside many of their compounds, so one that has been made can seem unstable, most of all where that element is among its competing phases.", "r²SCAN can give a metal moments that are too large, or that the real one lacks, and can choose the wrong order."], "caution": "Some of these results are doubtful; see the notes after them.", "values": {"sites": null}, "structure": {"cell": {"a": 3.287, "c": 9.882}, "sites": [["Zr", "1a", 0, 0, 0], ["Zr", "2g", 0, 0, 0.3447], ["Fe", "1d", 0.5, 0.5, 0.5], ["Zn", "2h", 0.5, 0.5, 0.1715]], "relaxed_in": "r²SCAN", "starting_structure": "a calculated one from the Alexandria database"}, "ground_state": {"method": "r²SCAN", "program": "dft", "energy_above_hull_meV_per_atom": 32, "magnetic_order": "antiferromagnetic"}, "notes_on_the_results": {"notes": ["The gradients are for atoms at rest. Vzz is the tensor's principal value of largest size, in 10²¹ V/m², and η its asymmetry. C_Q is the size of eQVzz/h, for ⁶⁷Zn, which has spin 5/2 and Q = +122 mb (Stone, IAEA, INDC(NDS)-0833, 2021). A site's number counts its element's sites in the structure's order. None is given as a value, since a gradient at Zn didn't settle.", "The gradient at Zn didn't settle, since its Vzz of about +0.22 changes by 0.06 on a coarser mesh of k-points.", "Vzz at other sites: Zr1 +0.46, Zr2 +0.71, Fe −0.55.", "At another element's site that isn't called unsure, a coarser mesh of k-points may change the gradient by up to a quarter, or by 0.04 × 10²¹ V/m² where it is small."]}, "run_times": {"this_property": ["r²SCAN single point with electric field gradients, 2 runs (12 atoms, spin-polarised): 26 s (484 k-points) and 40 s (900 k-points) on 16 vCPUs (AMD EPYC)."]}}